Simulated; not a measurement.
{"formula": "Sr2Pd3O8", "space_group": "R-3m", "property": "elastic stiffness", "method": {"name": "r²SCAN, from the stresses under strains of about 1% with the atoms relaxed, at 0 K", "program": "dft", "known_error": "In our tests of r²SCAN on semiconductors and insulators without moments, the bulk modulus was typically 6% from the measured one (167 crystals), and the shear modulus 4%, mostly too high (57)."}, "notes": ["The constants are the independent ones, in Voigt's notation, with x along a and y in the plane of a and b.", "The first three moduli are a polycrystal's, as Hill's means of Reuss's and Voigt's bounds, and they give the sound speeds and the Debye temperature. The hydrostatic bulk modulus is a single crystal's, in the limit of zero pressure. The minimum conductivity is Cahill's estimate of what vibrations alone would carry in the same solid fully disordered, at high temperature, and isn't the crystal's.", "An elastically stable crystal can still have unstable vibrations."], "caution": "The crystal's structure or ground state is in some doubt; see the notes after the results.", "values": {"bulk_modulus_GPa": 120, "shear_modulus_GPa": 40.5, "young_modulus_GPa": 109, "poisson_ratio": 0.35, "elastically_stable": true, "elastic_constants_GPa": {"C11": 198, "C12": 101, "C13": 84.0, "C33": 161, "C44": 33.9, "C14": -11.4}, "density_g_per_cm3": 5.69, "hydrostatic_bulk_modulus_GPa": 119, "bulk_modulus_bounds_GPa": [119, 122], "shear_modulus_bounds_GPa": [38.5, 42.5], "universal_anisotropy_index": 0.54, "bulk_over_shear_modulus": 2.98, "young_moduli_along_x_y_z_GPa": [126, 126, 114], "linear_compressibilities_along_x_y_z_per_TPa": [2.27, 2.27, 3.85], "longitudinal_sound_speed_km_per_s": 5.54, "transverse_sound_speed_km_per_s": 2.67, "mean_sound_speed_km_per_s": 3.0, "debye_temperature_K": 371, "minimum_lattice_thermal_conductivity_W_per_m_K": 1.0}, "structure": {"cell": {"a": 6.221, "c": 16.266}, "sites": [["Sr", "6c", 0, 0, 0.3543], ["Pd", "9d", 0.5, 0, 0.5], ["O", "6c", 0, 0, 0.1065], ["O", "18h", 0.1481, 0.8519, 0.2323]], "relaxed_in": "r²SCAN", "starting_structure": "a calculated one, made by putting other elements into a structure from the Materials Project or the Crystallography Open Database and relaxing it with the learned potential PET-OMat"}, "ground_state": {"method": "r²SCAN", "program": "dft", "energy_above_hull_meV_per_atom": 20, "magnetic_order": "none"}, "notes_on_the_results": {"notes": ["The remaining notes are on the crystal's structure and ground state.", "The crystal lies 20 meV per atom above another structure of this formula, one from Alexandria in space group C2/m.", "In our tests on compounds of Rh, Ir, Pd, Pt or Au with oxygen or a halogen, so narrow a gap in r²SCAN was typically 45 to 65% narrower than HSE06's, which may itself be too wide."]}, "run_times": {"this_property": ["r²SCAN relaxation in a fixed cell for the elastic constants, 5 runs (13 atoms, 7×7×7 k-mesh): from 10 s (2 steps) to 27 s (4 steps) on 16 vCPUs (AMD EPYC), summing to 1.8 min."]}}